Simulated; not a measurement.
{"material": "amorphous Ta₆₆Nb₁₈Zr₁₁La₅ oxide", "family": "optical oxide films and glasses", "design": {"base": "Ta", "second": "Zr", "second_percent": 11, "third": "La", "third_percent": 5, "fourth": "Nb", "fourth_percent": 18}, "nominal_atomic_percent": {"La": 1.47, "Nb": 5.3, "O": 70.54, "Ta": 19.44, "Zr": 3.24}, "method": "One cell of this glass, which learned potentials quenched from the melt and DFT then relaxed. One cell's values scatter about the glass's. Springs kept the hot anions from pairing. So fast a quench leaves more disorder than a real glass has, and the composition may really crystallise or unmix. VASP then calculated the cells in r²SCAN+rVV10 at one k-point, without spin. A cell counts as relaxed if no force is over 0.15 eV/Å. A learned potential proposes how the ions follow a strain or a field, and directions in which it slides are pinned. That can leave one cell's modulus a fifth too high. The moduli are Voigt's averages, an upper bound. Neighbours are counted within 1.32 times the cation's usual distance to its three nearest anions, and their means are over the cations. The mean bond length averages each kind of bond's median. The formation energy is from the elements' crystals and molecules, whose runs had their own cutoff and k-meshes, with no correction. The electrons' responses are plain r²SCAN's. The spectrum is of independent electrons on a finer mesh, with the empty bands raised by HSE06's shift. Tauc's line is fitted where α is 30,000 to 200,000 per cm, and no gap is given where it ends well below the cells' lowest transitions. The index is at 633 nm, from ε∞ in a finite field, with that spectrum's dispersion.", "check_against_measurements": {"summary": "Against measurements on dense films and bulk glasses of oxides and oxynitrides, this method's mean error, and its root-mean-square error in a change, were: density 1% low and 5% (45 cases); Young's modulus 18% low and 21% (29 cases); index 1% high and 3% (34 cases); dielectric constant κ 3% low and 37% (76 cases); Tauc gap 13% low and 23% (31 cases, and 1 with no value). Over amorphous materials of all sorts, they were 1% high and 2% for 50 bond lengths, and 1% high and 13% for 53 coordination numbers. No formation energy or thermal conductivity was compared.", "properties": {"density": {"bar": "met", "least_change_taken_as_resolved": "12%"}, "Young's modulus": {"bar": "missed, with an error in a change of 21% (23% among films), against a bar of 11% and 64% for predicting no change", "least_change_taken_as_resolved": "26%"}, "refractive index": {"bar": "missed, with an error in a change of 4.1% among films, against a bar of 3.5% and 19% for predicting no change", "least_change_taken_as_resolved": "7%"}, "dielectric constant κ": {"bar": "missed, with an error in a change of 37% (45% among films), against a bar of 15% and 90% for predicting no change", "least_change_taken_as_resolved": "57%"}, "Tauc gap": {"bar": "missed, with an error in a change of 23%, against a bar of 9% and 39% for predicting no change", "least_change_taken_as_resolved": "26%"}, "mean bond length": {"bar": "missed, with an error in a change of 2.7% among films, against a bar of 2% and 22% for predicting no change", "least_change_taken_as_resolved": "4%"}, "mean coordination number": {"bar": "missed, with an error in a change of 13% (15% among films), against a bar of 10% and 69% for predicting no change", "least_change_taken_as_resolved": "17%"}}}, "atoms_in_the_cell": {"La": 1, "Nb": 5, "O": 72, "Ta": 20, "Zr": 4}, "density_g_per_cm3": 7.057, "youngs_modulus_gpa": 93.245, "mean_coordination": 5.967, "mean_bond_length_angstrom": 2.011, "formation_energy_ev_per_atom": -3.097, "static_dielectric_constant": 20.603, "refractive_index": 2.17, "tauc_gap_ev": 4.477, "bulk_modulus_gpa": 55.532, "shear_modulus_gpa": 38.211, "electronic_dielectric_constant": 4.506, "hse06_gap_between_levels_at_gamma_ev": 4.324, "failures": [], "structure_from_the_learned_potential": {"cubic_cell_side_angstrom": 11.149, "positions_angstrom": {"La": [[9.809, 0.271, 2.625]], "Nb": [[3.742, 1.801, 0.986], [4.489, 4.819, 2.905], [7.796, 2.133, 10.844], [9.613, 7.23, 1.547], [8.415, 4.533, 8.103]], "O": [[5.165, 5.31, 1.315], [9.084, 5.52, 6.22], [2.545, 8.396, 3.779], [0.693, 7.783, 2.405], [5.222, 0.872, 1.733], [5.254, 10.746, 3.974], [6.966, 4.252, 6.565], [11.072, 6.078, 4.495], [7.766, 7.594, 8.232], [0.217, 1.801, 1.514], [3.86, 4.63, 9.667], [10.007, 0.756, 10.649], [9.116, 8.851, 2.372], [2.693, 8.838, 8.642], [2.081, 6.498, 7.997], [8.933, 2.92, 1.252], [7.794, 0.565, 1.288], [6.531, 3.373, 11.089], [4.951, 7.28, 10.576], [10.472, 0.588, 4.937], [3.909, 9.383, 2.086], [8.033, 1.273, 5.738], [3.192, 2.919, 6.94], [10.387, 10.41, 7.041], [7.767, 10.761, 3.716], [9.813, 3.193, 6.715], [4.588, 6.811, 3.651], [4.262, 4.949, 6.351], [8.93, 0.791, 8.249], [10.095, 8.797, 4.847], [1.59, 3.932, 8.536], [9.585, 5.701, 8.926], [4.796, 7.356, 7.688], [10.637, 8.247, 8.746], [4.418, 8.805, 5.764], [3.307, 0.556, 8.236], [0.741, 10.29, 9.848], [4.176, 3.034, 2.665], [8.274, 6.844, 0.241], [6.771, 0.837, 9.948], [1.082, 4.235, 5.888], [5.45, 0.229, 6.904], [2.463, 0.381, 1.147], [8.628, 9.306, 10.027], [1.803, 6.218, 10.662], [6.361, 8.721, 3.121], [2.406, 6.561, 5.607], [5.983, 4.687, 4.092], [0.604, 1.373, 7.22], [1.039, 10.423, 3.661], [6.153, 9.476, 0.736], [7.159, 9.651, 5.942], [2.391, 8.707, 0.321], [8.706, 4.073, 4.197], [6.973, 7.21, 5.607], [1.56, 1.883, 10.026], [1.666, 9.143, 6.212], [5.556, 2.136, 5.184], [8.589, 3.115, 9.353], [6.922, 5.179, 9.005], [5.528, 2.377, 8.17], [2.499, 5.322, 3.008], [0.263, 10.212, 1.259], [10.628, 7.642, 11.145], [8.285, 6.644, 3.491], [4.323, 1.687, 10.446], [2.772, 3.504, 0.699], [0.223, 4.056, 0.013], [11.014, 3.435, 3.56], [6.064, 9.742, 8.477], [4.317, 10.314, 10.145], [10.247, 5.511, 1.973]], "Ta": [[9.074, 7.506, 9.687], [9.687, 1.254, 6.637], [7.558, 5.449, 4.838], [3.037, 7.987, 7.044], [2.444, 4.882, 6.939], [6.397, 0.318, 5.345], [4.573, 8.605, 3.87], [6.355, 8.355, 7.275], [0.188, 9.992, 5.416], [10.387, 4.366, 5.141], [1.97, 4.415, 10.417], [0.679, 0.594, 0.018], [2.063, 1.898, 8.142], [1.566, 6.663, 3.839], [10.565, 3.624, 1.666], [6.452, 10.683, 2.164], [4.434, 8.914, 0.136], [1.79, 9.428, 2.164], [5.274, 3.283, 6.599], [5.216, 0.397, 8.866]], "Zr": [[5.488, 5.269, 10.433], [1.272, 8.006, 9.811], [8.069, 8.571, 4.278], [9.967, 10.403, 9.098]]}}, "structure_relaxed_by_dft": {"cubic_cell_side_angstrom": 11.053, "positions_angstrom": {"La": [[9.701, 0.196, 2.562]], "Nb": [[3.81, 1.795, 0.849], [4.477, 4.749, 2.795], [7.761, 2.051, 10.831], [9.359, 7.094, 1.551], [8.294, 4.472, 8.107]], "O": [[5.258, 5.358, 1.306], [9.083, 5.57, 6.128], [2.528, 8.569, 3.935], [0.973, 7.619, 2.368], [5.161, 0.726, 1.529], [5.139, 10.596, 3.844], [6.964, 4.221, 6.455], [0.178, 6.076, 4.438], [7.619, 7.443, 8.161], [0.233, 1.727, 1.606], [3.607, 4.818, 8.961], [9.901, 0.807, 10.598], [9.045, 8.793, 2.352], [2.847, 8.742, 8.807], [1.833, 6.665, 7.976], [8.862, 2.75, 1.419], [7.697, 0.405, 1.224], [6.432, 3.235, 0.017], [4.774, 7.04, 10.388], [10.322, 0.599, 4.882], [3.879, 9.19, 2.002], [7.904, 1.316, 5.647], [3.19, 2.932, 6.963], [10.161, 10.355, 6.967], [7.633, 10.598, 3.656], [9.701, 3.238, 6.74], [4.193, 6.719, 3.594], [4.266, 4.889, 6.181], [8.797, 0.881, 8.192], [10.022, 8.666, 4.877], [1.382, 3.88, 8.506], [9.449, 5.655, 8.906], [4.683, 7.188, 7.58], [10.438, 8.237, 8.681], [4.455, 8.77, 5.774], [3.258, 0.529, 8.131], [0.721, 10.304, 9.673], [4.15, 2.947, 2.469], [8.053, 6.782, 0.252], [6.764, 0.798, 9.838], [1.141, 4.348, 6.088], [5.41, 0.243, 6.8], [2.481, 0.433, 1.114], [8.437, 9.274, 9.947], [1.711, 6.171, 10.559], [6.281, 8.513, 3.095], [2.506, 6.602, 5.712], [5.95, 4.663, 4.002], [0.562, 1.368, 7.15], [0.888, 10.334, 3.586], [6.069, 9.17, 0.663], [7.086, 9.558, 5.883], [2.326, 8.653, 0.29], [8.805, 4.075, 4.11], [6.904, 7.108, 5.513], [1.67, 1.955, 10.052], [1.683, 9.312, 6.336], [5.44, 2.097, 5.002], [8.53, 3.122, 9.388], [6.729, 5.01, 8.997], [5.573, 2.38, 8.036], [2.471, 5.068, 2.974], [0.292, 10.091, 1.186], [10.443, 7.554, 0.038], [8.243, 6.592, 3.399], [4.356, 1.737, 10.175], [3.397, 3.825, 0.26], [0.458, 3.932, 0.385], [0.063, 3.374, 3.737], [5.901, 9.594, 8.372], [4.334, 10.327, 10.139], [10.107, 5.42, 1.958]], "Ta": [[8.895, 7.472, 9.624], [9.567, 1.315, 6.577], [7.576, 5.344, 4.767], [2.99, 8.069, 7.072], [2.596, 4.982, 7.134], [6.328, 0.31, 5.228], [4.521, 8.56, 3.871], [6.229, 8.216, 7.159], [0.166, 9.953, 5.387], [10.487, 4.465, 5.235], [1.886, 4.371, 10.307], [0.701, 0.604, 0.042], [2.03, 1.893, 8.09], [1.881, 6.611, 3.837], [10.465, 3.535, 1.938], [6.354, 10.413, 2.049], [4.311, 8.735, 11.031], [1.808, 9.328, 2.154], [5.244, 3.244, 6.45], [5.191, 0.414, 8.77]], "Zr": [[5.158, 5.013, 10.276], [1.181, 7.935, 9.707], [8.035, 8.492, 4.274], [9.8, 10.372, 9.028]]}}, "run_times": ["melt and quench on the learned potential PET-MAD-S 1.6 (with VASP's single points, to correct its pressure), 6 runs (98 to 102 atoms): 4,207 to 4,704 s each on 4 vCPUs (Intel Xeon).", "r²SCAN+rVV10 relaxation in VASP, 6 runs (98 to 102 atoms): 489 to 4,031 s each on 16 vCPUs (AMD EPYC, Intel Xeon).", "r²SCAN response to a field in VASP, 4 runs (98 to 102 atoms): 2,615 to 5,898 s each on 16 vCPUs (AMD EPYC, Intel Xeon).", "r²SCAN response to a field in VASP (again, by damped steps, as the Born charges had missed their sum rule) (98 atoms): 4,809 s on 16 vCPUs (AMD EPYC).", "r²SCAN+rVV10 force constants in VASP, 4 runs (98 to 102 atoms): 581 to 714 s each on 16 vCPUs (AMD EPYC, Intel Xeon).", "r²SCAN+rVV10 elastic constants in VASP, 6 runs (98 to 102 atoms): 1,076 to 1,743 s each on 16 vCPUs (AMD EPYC).", "HSE06 levels in VASP, 4 runs (98 to 102 atoms): 313 to 521 s each on 16 vCPUs (AMD EPYC, Intel Xeon).", "r²SCAN optical spectrum in VASP, 4 runs (98 to 102 atoms): 693 to 1,307 s each on 16 vCPUs (AMD EPYC)."]}